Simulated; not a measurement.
{"guest": "B", "face": "Cu(111)", "about": "B on the face and between the atoms under it. That bears on whether it gathers at the face of a growing film of Cu, or is buried in it.", "coverage": "1 B atom in the cell, or 2.0 on each nm²", "method": "Plane-wave PAW DFT in VASP 6.6.1, with its usual datasets at 450 eV. rev-vdW-DF2 made the structures, from the proposals of the learned potential PET-MAD. RPBE, BEEF-vdW and r²SCAN+rVV10 are single points on those, with all lengths scaled to each one's own lattice. The face is an ideal one, in a small cell with no other defect, and energies are electronic unless they say otherwise. The slab is Cu54, 10.4 Å thick with its lowest 18 atoms held, in a cell of 0.51 nm² by 23.9 Å. Its k-mesh is 3×3 for structures and 7×7 for energies, which are extrapolated from a Gaussian smearing of 0.2 eV, and have a dipole correction. The slab's runs have no spin, and each state was tested for a magnet from one start in rev-vdW-DF2. Against rev-vdW-DF2's, lengths are +2.0% in RPBE, +1.6% in BEEF-vdW, -1.0% in r²SCAN+rVV10. A depth is measured from the surface that a ball of radius 4 Å traces as it rolls over the film's nuclei. An atom is on the face where that is negative, shallow down to 2.15 Å, and deep from there to 4.3 Å.", "search": "PET-MAD relaxed 62 starts of the atom, on the face and under it, and found 6 minima that leave the other atoms on their sites. DFT relaxed the lowest few of each zone. A zone's state is the lowest that ended there. Any structure in which whole planes of the film had slid was set aside, even if lower, since these values are for the unfaulted film. PET-MAD then tried 5 bands between near minima, and 48 pushes of the atom. A top is the highest saddle that DFT converged on the lowest route that was found between two states, and was followed down on both sides. A route may begin at any site on the face whose depth is less than −0.8 Å, since moves along the face are taken to be easier. A lower state or route may exist, and a hop this near the face needn't have the bulk's barrier. Last, as a test, each buried state with a film atom over 0.6 Å off its clean site was shaken at random, by about 0.08 Å an atom, and relaxed again. One such shake can miss an unstable state.", "known_errors": ["Our check against measurements, mostly quoted ones, had only lone atoms in pure metals, with no halogen and only two on a lattice site. It added the interstitials' zero-point energies. For the deepest H's energy against the enthalpy of solution in the bulk, in 14 cases (H), rev-vdW-DF2 was off by a mean 0.11 eV (24% of their mean size), and by 21% in the changes between them, which met our mark. The first figure is 42% in RPBE, 52% in BEEF-vdW and 23% in r²SCAN+rVV10. For the face's state against the deepest, beside the enthalpy of segregation, in 15 cases (C, S, Si and H), rev-vdW-DF2 was off by a mean 0.29 eV (23% of their mean size), and by 56% in the changes between them, which missed our mark. The first figure is 25% in RPBE, 25% in BEEF-vdW and 30% in r²SCAN+rVV10. Those on a lattice site were off by 0.70 eV (50%) and 0.75 eV (79%), against measurements that we had marked beforehand as weak.", "For the barriers against measured ones, most of which are of diffusion in the bulk and were set beside the inner hop's, in 15 cases (C, H, N and O), rev-vdW-DF2 was off by a mean 0.24 eV (18% of their mean size), and by 34% in the changes between them, which missed our mark. The first figure is 17% in RPBE, 19% in BEEF-vdW and 19% in r²SCAN+rVV10.", "In random samples, the differences between a case's states and tops moved by a mean 0.01 eV (1% of their mean size) and at most 0.10 eV, in 174 cases, with two more k-points each way in rev-vdW-DF2. Lone atoms' formation energies then moved by a mean 0.01 eV (1% of their mean size) and at most 0.14 eV, in 171 cases. The Bader charges' grid wasn't tested.", "Our DFT code, a second code with its own datasets, differed on the energies between states and tops by a mean 0.02 eV (1% of their mean size) and at most 0.14 eV, in 122 cases, and in r²SCAN+rVV10 by a mean 0.02 eV (1% of their mean size) and at most 0.15 eV, in 122 cases. It didn't repeat the formation energies.", "On lattice sites, a larger slab moved those differences in rev-vdW-DF2 by a mean 0.11 eV (13% of their mean size) and at most 0.53 eV, in 18 cases, and the formation energies by a mean 0.09 eV (5% of their mean size) and at most 0.59 eV, in 20 cases.", "Between the atoms, a larger slab moved those differences in rev-vdW-DF2 by a mean 0.08 eV (4% of their mean size) and at most 0.37 eV, in 9 cases, and the formation energies by a mean 0.05 eV (4% of their mean size) and at most 0.20 eV, in 9 cases.", "With three times the starts, on the same potential, 1 of 119 states and 1 of 15 tops were new or over 0.05 eV lower."], "states": {"on the face": {"formation_energy_eV": {"from": "BH3 less 3/2 H2, in the gas", "rev-vdW-DF2": 0.97, "RPBE": 1.21, "BEEF-vdW": 1.28, "r²SCAN+rVV10": 0.95, "range": "0.33 eV, 30% of their mean size", "signs": "agree"}, "in_rev-vdW-DF2": {"depth_Å": -1.49, "height_over_the_clean_face's_outermost_atoms_Å": 1.22, "nearest_neighbours_Å": {"Cu": [1.94, 1.94, 1.94]}, "bader_charge_e": -0.01, "largest_move_of_a_film_atom_Å": 0.08, "strain_energy_of_the_film_without_its_guests_on_the_structures_mesh_eV": 0.07, "wavenumbers_cm-1": "378 383 492", "it_and_its_neighbours_Å": "B 0.00 0.00 1.22; Cu -1.33 0.77 0.04; Cu 1.33 0.77 0.04; Cu 0.00 -1.54 0.04"}}, "shallow": {"formation_energy_eV": {"from": "BH3 less 3/2 H2, in the gas", "rev-vdW-DF2": 0.31, "RPBE": 0.51, "BEEF-vdW": 0.54, "r²SCAN+rVV10": 0.4, "range": "0.23 eV, 52% of their mean size", "signs": "agree"}, "energy_over_that_on_the_face_eV": {"rev-vdW-DF2": -0.66, "RPBE": -0.71, "BEEF-vdW": -0.73, "r²SCAN+rVV10": -0.55, "range": "0.18 eV, 27% of their mean size", "signs": "agree"}, "in_rev-vdW-DF2": {"depth_Å": 0.77, "height_over_the_clean_face's_outermost_atoms_Å": -0.67, "nearest_neighbours_Å": {"Cu": [1.93, 1.99, 1.99, 2.02, 2.02, 2.25]}, "bader_charge_e": -0.12, "largest_move_of_a_film_atom_Å": 0.81, "strain_energy_of_the_film_without_its_guests_on_the_structures_mesh_eV": 0.92, "wavenumbers_cm-1": "452 474 597", "it_and_its_neighbours_Å": "B 0.00 0.00 -0.67; Cu -1.10 0.64 0.79; Cu 0.39 -1.76 0.19; Cu 1.72 0.54 0.19; Cu 0.34 1.32 -2.16; Cu -0.97 -0.96 -2.16; Cu 1.57 -0.91 -2.00"}}, "deep": {"formation_energy_eV": {"from": "BH3 less 3/2 H2, in the gas", "rev-vdW-DF2": 0.61, "RPBE": 0.75, "BEEF-vdW": 0.78, "r²SCAN+rVV10": 0.77, "range": "0.17 eV, 23% of their mean size", "signs": "agree"}, "energy_over_that_on_the_face_eV": {"rev-vdW-DF2": -0.36, "RPBE": -0.46, "BEEF-vdW": -0.5, "r²SCAN+rVV10": -0.19, "range": "0.31 eV, 82% of their mean size", "signs": "agree"}, "in_rev-vdW-DF2": {"depth_Å": 3.09, "height_over_the_clean_face's_outermost_atoms_Å": -3.04, "nearest_neighbours_Å": {"Cu": [1.96, 1.96, 1.96, 1.96, 1.96, 1.96]}, "bader_charge_e": -0.14, "largest_move_of_a_film_atom_Å": 0.22, "strain_energy_of_the_film_without_its_guests_on_the_structures_mesh_eV": 0.6, "wavenumbers_cm-1": "579 586 633", "it_and_its_neighbours_Å": "B 0.00 0.00 -3.04; Cu 1.36 -0.79 -4.21; Cu 0.00 1.57 -4.21; Cu -1.36 -0.78 -4.21; Cu 1.35 0.78 -1.86; Cu 0.00 -1.57 -1.86; Cu -1.36 0.78 -1.87"}}}, "barriers": {"rates": "By transition-state theory for one atom, at kT/h over the highest in free energy of the top and the two states, with no tunnelling or count of equivalent paths. Only that atom vibrates, harmonically and as in rev-vdW-DF2, with modes under 50 cm⁻¹ raised to that. At a top it has the two modes across its own motion.", "°C": [200, 300, 400], "from the face to the shallow state": {"route": "PET-MAD's route has 1 saddle.", "inward": {"barrier_eV": {"rev-vdW-DF2": 0.3, "RPBE": 0.21, "BEEF-vdW": 0.22, "r²SCAN+rVV10": 0.4, "range": "0.19 eV, 67% of their mean size"}, "rev-vdW-DF2_zero_point_change_to_the_top_eV": -0.01, "rev-vdW-DF2_prefactor_at_300_°C_per_s": "7.1e+12", "log10_rate_constant_per_s": {"rev-vdW-DF2": [9.8, 10.3, 10.7], "RPBE": [10.8, 11.1, 11.4], "BEEF-vdW": [10.6, 11.0, 11.3], "r²SCAN+rVV10": [8.7, 9.5, 10.0], "range": [2.1, 1.6, 1.4]}}, "outward": {"barrier_eV": {"rev-vdW-DF2": 0.96, "RPBE": 0.91, "BEEF-vdW": 0.96, "r²SCAN+rVV10": 0.95, "range": "0.05 eV, 5% of their mean size"}, "rev-vdW-DF2_zero_point_change_to_the_top_eV": -0.03, "rev-vdW-DF2_prefactor_at_300_°C_per_s": "9.7e+12", "log10_rate_constant_per_s": {"rev-vdW-DF2": [3.0, 4.8, 6.0], "RPBE": [3.5, 5.2, 6.4], "BEEF-vdW": [3.1, 4.8, 6.1], "r²SCAN+rVV10": [3.1, 4.9, 6.1], "range": [0.5, 0.4, 0.4]}}, "top_in_rev-vdW-DF2": {"depth_Å": -1.04, "height_over_the_clean_face's_outermost_atoms_Å": 0.97, "nearest_neighbours_Å": {"Cu": [1.85, 1.86, 2.12, 2.13]}, "bader_charge_e": 0.0, "largest_move_of_a_film_atom_Å": 1.01, "strain_energy_of_the_film_without_its_guests_on_the_structures_mesh_eV": 1.29, "wavenumbers_cm-1": "308 734", "it_and_its_neighbours_Å": "B 0.00 0.00 0.97; Cu 0.95 -1.58 0.85; Cu -0.73 1.28 -0.16; Cu -1.64 -1.08 0.16; Cu 1.75 0.89 0.16"}, "minima_on_its_two_sides_in_rev-vdW-DF2": {"outer": {"is": "on the face", "depth_Å": -1.42, "eV_against_the_top_on_the_structures_mesh": -0.33}, "inner": {"is": "shallow", "depth_Å": 0.78, "eV_against_the_top_on_the_structures_mesh": -0.96}}}, "from the shallow state to the deep state": {"route": "PET-MAD's route has 1 saddle.", "inward": {"barrier_eV": {"rev-vdW-DF2": 1.27, "RPBE": 1.17, "BEEF-vdW": 1.15, "r²SCAN+rVV10": 1.41, "range": "0.26 eV, 21% of their mean size"}, "rev-vdW-DF2_zero_point_change_to_the_top_eV": -0.03, "rev-vdW-DF2_prefactor_at_300_°C_per_s": "8.1e+12", "log10_rate_constant_per_s": {"rev-vdW-DF2": [-0.4, 2.0, 3.6], "RPBE": [0.7, 2.9, 4.4], "BEEF-vdW": [0.9, 3.0, 4.5], "r²SCAN+rVV10": [-1.9, 0.7, 2.6], "range": [2.8, 2.3, 1.9]}}, "outward": {"barrier_eV": {"rev-vdW-DF2": 0.97, "RPBE": 0.93, "BEEF-vdW": 0.91, "r²SCAN+rVV10": 1.05, "range": "0.14 eV, 15% of their mean size"}, "rev-vdW-DF2_zero_point_change_to_the_top_eV": -0.04, "rev-vdW-DF2_prefactor_at_300_°C_per_s": "1.0e+13", "log10_rate_constant_per_s": {"rev-vdW-DF2": [3.1, 4.9, 6.1], "RPBE": [3.5, 5.2, 6.4], "BEEF-vdW": [3.7, 5.4, 6.5], "r²SCAN+rVV10": [2.3, 4.2, 5.6], "range": [1.4, 1.2, 0.9]}}, "top_in_rev-vdW-DF2": {"depth_Å": 1.06, "height_over_the_clean_face's_outermost_atoms_Å": -1.05, "nearest_neighbours_Å": {"Cu": [2.01, 2.01, 2.02, 2.02, 2.03, 2.16]}, "bader_charge_e": -0.12, "largest_move_of_a_film_atom_Å": 1.64, "strain_energy_of_the_film_without_its_guests_on_the_structures_mesh_eV": 2.12, "wavenumbers_cm-1": "469 613", "it_and_its_neighbours_Å": "B 0.00 0.00 -1.05; Cu -0.47 -1.33 0.38; Cu 0.94 1.13 0.32; Cu -1.64 -0.49 -2.12; Cu 1.73 -0.97 -0.68; Cu -0.35 1.71 -2.10; Cu -1.62 0.97 0.00"}, "minima_on_its_two_sides_in_rev-vdW-DF2": {"outer": {"is": "shallow", "depth_Å": 0.83, "eV_against_the_top_on_the_structures_mesh": -1.31}, "inner": {"is": "deep", "depth_Å": 3.09, "eV_against_the_top_on_the_structures_mesh": -0.88}}}}, "run_times": ["rev-vdW-DF2 single points on a crystal at several volumes in VASP (1 atoms): 406 s on 16 vCPUs (AMD EPYC).", "RPBE single points on a crystal at several volumes in VASP (1 atoms): 24 s on 16 vCPUs (AMD EPYC).", "BEEF-vdW single points on a crystal at several volumes in VASP (1 atoms): 333 s on 16 vCPUs (AMD EPYC).", "r²SCAN+rVV10 single points on a crystal at several volumes in VASP (1 atoms): 81 s on 16 vCPUs (AMD EPYC).", "a search with the learned potential PET-MAD, 7 runs (54 to 55 atoms): 3 to 2,558 s each on 16 vCPUs (AMD EPYC, Intel Xeon).", "rev-vdW-DF2 relaxation of a slab in VASP, with the learned potential PET-MAD choosing the steps, 10 runs (54 to 55 atoms): 345 to 1,554 s each on 16 vCPUs (AMD EPYC, Intel Xeon).", "rev-vdW-DF2 single point on a slab in VASP, with Bader's charges by critic2, 7 runs (54 to 55 atoms): 702 to 1,577 s each on 16 vCPUs (AMD EPYC, Intel Xeon).", "RPBE, BEEF-vdW and r²SCAN+rVV10 single points on a slab in VASP, 6 runs (54 to 55 atoms): 4,902 to 7,249 s each on 16 vCPUs (AMD EPYC).", "rev-vdW-DF2 test for spin in VASP (54 atoms): 940 s on 16 vCPUs (AMD EPYC).", "rev-vdW-DF2 test for spin, force constants of a guest, and single point without it in VASP, 5 runs (55 atoms): 1,083 to 2,243 s each on 16 vCPUs (AMD EPYC).", "rev-vdW-DF2 search for a saddle in VASP, with the learned potential PET-MAD choosing the steps, 2 runs (55 atoms): 1,318 to 1,571 s each on 16 vCPUs (AMD EPYC).", "rev-vdW-DF2 relaxations from a saddle's two sides in VASP, with the learned potential PET-MAD choosing the steps, 2 runs (55 atoms): 3,077 to 6,184 s each on 16 vCPUs (AMD EPYC).", "rev-vdW-DF2 band between two minima in VASP, with the learned potential PET-MAD choosing the steps, 2 runs (55 atoms): 5,379 to 5,934 s each on 32 vCPUs (AMD EPYC).", "rev-vdW-DF2 relaxation of a molecule, and its single points in four functionals, in VASP, 2 runs (2 to 4 atoms): 132 to 462 s each on 16 vCPUs (AMD EPYC)."]}